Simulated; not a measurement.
{"formula": "Zr4AuZn5", "space_group": "C2/m", "property": "Mössbauer parameters", "of": {"nucleus": "197Au"}, "method": {"name": "r²SCAN", "program": "dft", "known_error": "Those of linear gold(I) were 11 to 38% too small, and those of square-planar gold(III) up to 1.9 mm/s off, most of all where the measured one is near zero."}, "notes": ["Spin–orbit coupling is left out, which can move the gradients at and beside Au. In our tests it moved some heavy elements' by next to nothing, and Bi's in Bi₂Se₃ by over half.", "Where the asymmetry is near 1, the signs and Vzz's axis say little.", "The line was fitted to shifts from −1.47 to +2.45 mm/s, so one outside that range may be further off."], "values": {"sites": {"Au": {"isomer_shift_mm_per_s": null, "quadrupole_splitting_mm_per_s": 1.42, "Vzz_1e21_V_per_m2": 11.8, "asymmetry": 0.9, "Vzz_axis": "at 76° to its shortest bond (to Zn)"}}}, "structure": {"cell": {"a": 15.123, "b": 4.211, "c": 5.657, "beta": 96.83}, "sites": [["Zr", "4i", 0.1847, 0, 0.3617], ["Zr", "4i", 0.3886, 0, 0.2379], ["Au", "2a", 0, 0, 0], ["Zn", "2c", 0, 0, 0.5], ["Zn", "4i", 0.2377, 0, 0.8713], ["Zn", "4i", 0.4262, 0, 0.7519]], "relaxed_in": "r²SCAN", "starting_structure": "a calculated one from the Alexandria database"}, "ground_state": {"method": "r²SCAN", "program": "dft", "energy_above_hull_meV_per_atom": 76, "magnetic_order": "none"}, "notes_on_the_results": {"notes": ["The parameters are for atoms at rest. Velocities are for the γ ray of 77.3 keV. The splitting has the sign of eQVzz, for the ground level's tabulated quadrupole moment Q of +547 mb (Stone, IAEA, INDC(NDS)-0833, 2021).", "At Au the isomer shift comes out as +3.29 mm/s.", "By Löwdin's projections in the DFT code, Au's d orbitals hold 9.66 electrons, and dxy + dx²−y² − (dxz + dyz)/2 − dz² is 0.00, with z along the axis of Vzz. These counts move charge from anions to cations, so they compare only between sites with like neighbours, and to about 0.03 electron. A positive imbalance makes Vzz more positive, but uneven p orbitals, which aren't counted, often outweigh it.", "The isomer shift is against a source in Pt, from the density at the nucleus by a straight line that is fitted to the measured shifts of 12 sites. It misses those by nearly a fifth of their range, so the shift isn't given as a value."]}, "run_times": {"this_property": ["r²SCAN single point with electric field gradients (10 atoms, 2,560 k-points): 40 s on 16 vCPUs (Intel Xeon).", "r²SCAN single point with electric field gradients on a coarser k-mesh as a check (10 atoms, 1,152 k-points): 1.8 min on 4 vCPUs (Intel Xeon).", "r²SCAN single point (10 atoms, 576 k-points): 20 s on 16 vCPUs (AMD EPYC).", "Together these used 23 vCPU-minutes."]}}